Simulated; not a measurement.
{"formula": "Sr2PtZn3Al4", "space_group": "P-4m2", "property": "Bader charges", "method": {"name": "r²SCAN, with Bader's analysis of the density", "program": "our DFT code", "known_error": "In our tests on over 100 crystals, our DFT code's and VASP's mean charges of an element differed by 0.01 e in the median, and by about 0.3 e at most, in perchlorates, where our DFT code's match a calculation with all the electrons."}, "notes": ["Sites are numbered by element in the order of the structure's list, and are given only where an element's atoms differ by 0.05 e or more.", "A Bader charge is not an oxidation state: in a salt it's usually smaller, and in an alloy it also counts how the atoms share the space.", "Our own script averages the atoms' charges, and gives any maximum of the density on a bond between two like atoms of a non-metal or metalloid to those atoms.", "Electrons between the atoms, as in an electride, count as an atom's unless the density has a maximum there.", "The values leave out spin–orbit coupling."], "values": {"mean_charges_e": {"Sr": 1.35, "Pt": -2.48, "Zn": -1.16, "Al": 0.81}, "charges_of_unlike_sites_e": {"Zn1": -0.75, "Zn2": -1.36, "Al1": 0.5, "Al2": 0.49, "Al3": 1.13}, "mean_basin_volumes_Å3": {"Sr": 18.9, "Pt": 32.4, "Zn": 24.4, "Al": 15.2}}, "structure": {"cell": {"a": 4.327, "c": 10.893}, "sites": [["Sr", "2g", 0, 0.5, 0.2449], ["Pt", "1a", 0, 0, 0], ["Zn", "1b", 0.5, 0.5, 0], ["Zn", "2g", 0, 0.5, 0.638], ["Al", "1c", 0.5, 0.5, 0.5], ["Al", "1d", 0, 0, 0.5], ["Al", "2g", 0, 0.5, 0.8809]], "relaxed_in": "r²SCAN", "starting_structure": "a calculated one from the Alexandria database"}, "ground_state": {"method": "r²SCAN", "program": "our DFT code", "energy_above_hull_meV_per_atom": 84, "magnetic_order": "none"}, "run_times": {"this_property": ["Our DFT code, r²SCAN single point with Bader charges (10 atoms, 432 k-points): 52 s on 4 vCPUs (AMD EPYC)."]}}